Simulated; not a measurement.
{"formula": "Ti4NbFe5", "space_group": "P4/mmm", "property": "Bader charges", "method": {"name": "r²SCAN, with Bader's analysis of the density", "program": "our DFT code", "known_error": "In our tests on over 100 crystals, our DFT code's and VASP's mean charges of an element differed by 0.01 e in the median, and by about 0.3 e at most, in perchlorates, where our DFT code's match a calculation with all the electrons."}, "notes": ["Sites are numbered by element in the order of the structure's list, and are given only where an element's atoms differ by 0.05 e or more.", "A Bader charge is not an oxidation state: in a salt it's usually smaller, and in an alloy it also counts how the atoms share the space.", "Our own script averages the atoms' charges, and gives any maximum of the density on a bond between two like atoms of a non-metal or metalloid to those atoms.", "Electrons between the atoms, as in an electride, count as an atom's unless the density has a maximum there.", "The remaining notes are on the crystal's structure and ground state.", "r²SCAN puts the magnetic metals Cr, Fe and Co too low in energy beside many of their compounds, so one that has been made can seem unstable, most of all where that element is among its competing phases.", "r²SCAN can give a metal moments that are too large, or that the real one lacks, and can choose the wrong order."], "caution": "The crystal's structure or ground state is in some doubt; see the notes after the results.", "structure": {"cell": {"a": 2.954, "c": 15.028}, "sites": [["Ti", "2g", 0, 0, 0.2059], ["Ti", "2g", 0, 0, 0.402], ["Nb", "1a", 0, 0, 0], ["Fe", "1d", 0.5, 0.5, 0.5], ["Fe", "2h", 0.5, 0.5, 0.107], ["Fe", "2h", 0.5, 0.5, 0.3048]], "relaxed_in": "r²SCAN", "starting_structure": "a calculated one from the Alexandria database"}, "values": {"mean_charges_e": {"Ti": 1.29, "Nb": 0.77, "Fe": -1.18}, "charges_of_unlike_sites_e": {"Fe1": -1.3, "Fe2": -1.0, "Fe3": -1.31}, "mean_basin_volumes_Å3": {"Ti": 9.6, "Nb": 14.1, "Fe": 15.7}}, "ground_state": {"method": "r²SCAN", "program": "our DFT code", "energy_above_hull_meV_per_atom": 50, "magnetic_order": "antiferromagnetic"}, "notes_on_the_results": {"notes": ["The remaining notes are on the crystal's structure and ground state.", "In its magnetic order, a distortion strains the crystal by up to 0.2%, which is averaged out in the structure that is given."]}, "run_times": {"this_property": ["Our DFT code, r²SCAN single point with Bader charges (20 atoms, 432 k-points, spin-polarised): 3.4 min on 16 vCPUs (AMD EPYC)."]}}